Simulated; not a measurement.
{"formula": "VOF3", "space_group": "P2_1/c", "property": "one free layer's structure and bands, and the energy to peel it off the crystal", "method": {"name": "r²SCAN+rVV10, with HSE06 for the gap that is marked so", "program": "dft", "known_error": "In our tests its exfoliation energies lay within the wide scatter of measurements for three crystals and 35% under the one measurement for a fourth, the gaps of 11 monolayers were on average a fifth narrower than tunnelling spectra give on a substrate (which itself narrows them), and the ionisation energies of three dichalcogenides were within 0.15 eV of the usual values on a substrate, so that with the narrow gaps their affinities came out 0.4 to 0.6 eV too large, while wide-gap BN's ionisation energy was 1.5 eV too small. Those tests were all without HSE06."}, "notes": ["The layer's values leave out spin–orbit coupling.", "The shortest contact between the crystal's layers is O–F.", "The layer was relaxed with about 14 Å of vacuum between its images, keeping its symmetry, and wasn't tested for distortions or unstable vibrations. Its cell is converged to about 0.3% by its stress, with any steps made between relaxations in fixed cells.", "The space group and the ground state are the bulk crystal's, as are the sizes of the errors in the later notes, though their warnings about the method hold for the layer too.", "The remaining notes are on the crystal's structure and ground state.", "In our tests on thirteen oxides of pentavalent V, the gap in r²SCAN was from 13% narrower than the measured one to 30% wider, and more often wider."], "caution": "Some of these results are doubtful; see the notes after them.", "structure": {"free_layer": {"layer_group_in_its_standard_setting": "p2_1/b11", "cell": {"a": 4.908, "b": 9.145, "gamma": 90.0}, "columns": ["element", "x", "y", "height_Å"], "atoms": [["V", 0.0681, 0.3737, -1.011], ["V", 0.4319, 0.8737, -1.011], ["V", 0.5681, 0.1263, 1.011], ["V", 0.9319, 0.6263, 1.011], ["O", 0.1881, 0.9371, -1.805], ["O", 0.3119, 0.4371, -1.805], ["O", 0.6881, 0.5629, 1.805], ["O", 0.8119, 0.0629, 1.805], ["F", 0.6416, 0.8043, -2.227], ["F", 0.8584, 0.3043, -2.227], ["F", 0.6511, 0.0443, -0.791], ["F", 0.8489, 0.5443, -0.791], ["F", 0.2034, 0.2085, -0.341], ["F", 0.2966, 0.7085, -0.341], ["F", 0.7034, 0.2915, 0.341], ["F", 0.7966, 0.7915, 0.341], ["F", 0.1511, 0.4557, 0.791], ["F", 0.3489, 0.9557, 0.791], ["F", 0.1416, 0.6957, 2.227], ["F", 0.3584, 0.1957, 2.227]], "relaxed_in": "r²SCAN+rVV10"}, "bulk_crystal": {"cell": {"a": 5.484, "b": 4.991, "c": 9.255, "beta": 91.19}, "sites": [["V", "4e", 0.1745, 0.0836, 0.3758], ["O", "4e", 0.3029, 0.1664, 0.9406], ["F", "4e", 0.0478, 0.2066, 0.2102], ["F", "4e", 0.1537, 0.6365, 0.0458], ["F", "4e", 0.4105, 0.6105, 0.8146]], "relaxed_in": "r²SCAN+rVV10", "starting_structure": "a measured one from the Crystallography Open Database"}}, "values": {"exfoliation_energy_meV_per_Å2": 14.9, "exfoliation_energy_meV_per_atom": 35, "layer_band_gap_eV": 3.87, "layer_gap_is_direct": true, "layer_valence_top_at": "Γ", "layer_conduction_bottom_at": "Γ", "layer_band_gap_hse06_eV": 5.49, "layer_ionisation_energy_eV": 10.26, "layer_electron_affinity_eV": 6.39, "layer_magnetic_order": "none", "layer_thickness_between_outermost_nuclei_Å": 4.45, "layer_strain_when_freed_percent": {"least": -1.7, "greatest": -1.2}, "layer_spacing_in_the_crystal_Å": 5.48, "shortest_contact_between_layers_Å": 2.88}, "ground_state": {"method": "r²SCAN+rVV10", "program": "dft", "energy_above_hull_meV_per_atom": 0, "magnetic_order": "none"}, "notes_on_the_results": {"notes": ["Where the edges lie is less sure than the gap, since other valleys may come close.", "In HSE06, by the DFT code, at the same positions and without spin–orbit coupling, the layer's gap is 5.49 eV, direct or nearly so. The crystal's gap in HSE06 is 5.40 eV."]}, "run_times": {"this_property": ["r²SCAN+rVV10 single point, 8 runs (20 atoms, 75 k-points): 6 to 12 s each on 16 vCPUs (AMD EPYC), summing to 74 s.", "r²SCAN+rVV10 single point, 2 runs (20 atoms, 15 k-points, cell with vacuum): 67 to 74 s each on 4 vCPUs (AMD EPYC).", "r²SCAN+rVV10 relaxation in a fixed cell, 5 runs (20 atoms, 15 k-points, cell with vacuum): from 48 s (4 steps) to 2.0 min (8 steps) on 16 vCPUs (AMD EPYC), summing to 6.5 min.", "r²SCAN+rVV10 single point with band energies, 2 runs (20 atoms, 15 k-points, cell with vacuum): 23 s (bands at 10 k-points) and 31 s (bands at 60 k-points) on 16 vCPUs (AMD EPYC).", "HSE06 single point with band energies (20 atoms, 8 k-points, bands at 2 k-points, cell with vacuum): 1.9 min on 32 vCPUs (AMD EPYC).", "HSE06 single point with band energies (20 atoms, 24 k-points, bands at 5 k-points): 1.7 min on 16 vCPUs (AMD EPYC).", "Together these used 3.9 vCPU-hours."]}}